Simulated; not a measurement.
{"formula": "C5H8FNO2", "space_group": "P2_12_12_1", "property": "Bader charges", "method": {"name": "r²SCAN+rVV10, with Bader's analysis of the density", "program": "our DFT code", "known_error": "In our tests on over 100 crystals, our DFT code's and VASP's mean charges of an element differed by 0.01 e in the median, and by about 0.3 e at most, in perchlorates, where our DFT code's match a calculation with all the electrons."}, "notes": ["Sites are numbered by element in the order of the structure's list, and are given only where an element's atoms differ by 0.05 e or more.", "A Bader charge is not an oxidation state: in a salt it's usually smaller, and in an alloy it also counts how the atoms share the space.", "Our own script averages the atoms' charges, and gives any maximum of the density on a bond between two like atoms of a non-metal or metalloid to those atoms.", "The remaining notes are on the crystal's structure and ground state.", "In a crystal of molecules, the gap in r²SCAN+rVV10 was typically 35 to 45% narrower than by G₀W₀ in our tests."], "values": {"mean_charges_e": {"C": 0.55, "H": 0.2, "O": -1.28, "N": -1.1, "F": -0.68}, "charges_of_unlike_sites_e": {"C1": 1.77, "C2": 0.24, "C3": 0.23, "C4": 0.48, "C5": 0.0, "H1": 0.11, "H2": 0.09, "H3": 0.1, "H4": 0.13, "H5": 0.08, "H6": 0.51, "H7": 0.52, "H8": 0.07}, "mean_basin_volumes_Å3": {"C": 7.1, "H": 4.7, "O": 16.7, "N": 10.8, "F": 15.1}}, "structure": {"cell": {"a": 7.422, "b": 8.387, "c": 8.634}, "sites": [["C", "4a", 0.0075, 0.2254, 0.0854], ["C", "4a", 0.0992, 0.754, 0.2664], ["C", "4a", 0.1012, 0.1578, 0.6885], ["C", "4a", 0.1551, 0.3065, 0.6017], ["C", "4a", 0.2056, 0.6134, 0.2024], ["H", "4a", -0.009, 0.1848, 0.7674], ["H", "4a", 0.0032, 0.7964, 0.1799], ["H", "4a", 0.0419, 0.3816, 0.568], ["H", "4a", 0.0676, 0.0587, 0.6124], ["H", "4a", 0.1232, 0.5308, 0.1355], ["H", "4a", 0.1809, 0.989, 0.24], ["H", "4a", 0.226, 0.1019, 0.9008], ["H", "4a", 0.2273, 0.4504, 0.7964], ["O", "4a", -0.009, 0.8326, 0.5141], ["O", "4a", 0.0919, 0.0942, 0.0783], ["N", "4a", 0.2365, 0.8851, 0.2848], ["F", "4a", 0.2414, 0.2594, 0.4612]], "relaxed_in": "r²SCAN+rVV10", "starting_structure": "a measured one from the Crystallography Open Database"}, "ground_state": {"method": "r²SCAN+rVV10", "program": "our DFT code", "energy_above_hull_meV_per_atom": 201, "magnetic_order": "none"}, "run_times": {"this_property": ["Our DFT code, r²SCAN+rVV10 single point with Bader charges (68 atoms, 72 k-points): 65 s on 16 vCPUs (Intel Xeon)."]}}